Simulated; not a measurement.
{"formula": "Y3Sc3In2", "space_group": "Pmmm", "property": "magnetic moments under pressure", "method": {"name": "r²SCAN, from cells of slightly less and more volume with the shape and atoms relaxed, at 0 K", "program": "dft", "known_error": "In our tests of r²SCAN on three strongly magnetic metals, the net moment's fall with pressure was within 12% of the measured one in two of them, but three times too small in YFe₂, and in 29 crystals whose d ln m/d ln V was 1 or more, another meta-GGA found no magnetic order in half, and typically differed by a factor of two in the rest."}, "notes": ["The remaining notes are on the crystal's structure and ground state.", "r²SCAN can give a metal moments that are too large, or that the real one lacks, and can choose the wrong order."], "structure": {"cell": {"a": 4.739, "b": 4.725, "c": 9.321}, "sites": [["Y", "1a", 0, 0, 0], ["Y", "1c", 0, 0, 0.5], ["Y", "1f", 0.5, 0.5, 0], ["Sc", "1h", 0.5, 0.5, 0.5], ["Sc", "2s", 0.5, 0, 0.2581], ["In", "2r", 0, 0.5, 0.2543]], "relaxed_in": "r²SCAN", "starting_structure": "a calculated one from the Alexandria database"}, "values": {"log_moment_slope_with_log_volume": 0.47, "hydrostatic_bulk_modulus_GPa": 55.1}, "ground_state": {"method": "r²SCAN", "program": "dft", "energy_above_hull_meV_per_atom": 45, "magnetic_order": "ferromagnetic"}, "notes_on_the_results": {"notes": ["With 2% less and more volume (steps of 0.02 in ln V), and the shape and atoms relaxed, in the same magnetic order, the pressure changes by +1.14 and −1.06 GPa, which is a bulk modulus of 55.1 GPa. Each 1% of volume changes a by 0.38%, b by 0.33% and c by 0.29%.", "The integral of the spin density's size, which is 0.51 μB per atom, changes by −0.99% when squeezed and by +0.89% when stretched, so d ln m/d ln V is 0.47. The net moment changes by −0.029 and +0.025 μB per formula unit."]}, "run_times": {"this_property": ["r²SCAN relaxation in a fixed cell, 6 runs (8 atoms, 448 k-points, spin-polarised): from 23 s to 39 s (both of those: 2 steps) on 16 vCPUs, summing to 3.0 min."]}}